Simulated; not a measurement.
{"formula": "Ge", "space_group": "Fd-3m", "property": "a first look at the phonon spectrum and its stability", "method": {"name": "harmonic phonons in a learned potential, starting from the crystal as relaxed in r²SCAN", "program": "the learned potential PET-OMAD", "settings": {"potential": "PET-OMAD"}, "run_in": "PET-OMAD", "by_quantity": ["standard entropy: PET-OMAD, harmonic, on a structure that the potential relaxed and DFT didn't, at 298 K", "heat capacity: PET-OMAD, harmonic, at constant volume, on a structure that the potential relaxed and DFT didn't, at 298 K", "highest phonon at Γ without LO–TO splitting: PET-OMAD, harmonic, on a structure that the potential relaxed and DFT didn't"], "in_general": "The potential, and not DFT, relaxes the crystal. Force constants come from moving each atom in a supercell. A potential has no electric fields or spins, so the LO–TO splitting is missing. In PET-MAD, 14 of 217 non-magnetic crystals known at room temperature have imaginary modes, and nine in ten of the stable ones' entropies lie within 8% of measured ones (CRC Handbook; Robie and Hemingway, 1995). The potential gives the forces, and no DFT is run. Our own scripts relax the crystal, and find the force constants and frequencies at the calculated wavevectors. phonopy interpolates, and the scripts sum over its modes."}, "notes": ["Dispersion: every mode's frequency in cm⁻¹ along three lines from Γ, in the reciprocal axes of the conventional cell, up to the wave that doubles the primitive cell. A point with * is interpolated."], "structure": {"origin_choice": 2, "cell": {"a": 5.673}, "sites": [["Ge", "8a", 0.125, 0.125, 0.125]], "relaxed_in": "r²SCAN", "starting_structure": "a measured one from the Crystallography Open Database"}, "values": {"has_no_imaginary_phonon_by_a_learned_potential": true, "lowest_optical_phonon_at_Γ_(negative_if_imaginary)_by_a_learned_potential_in_cm⁻¹": 284, "highest_phonon_at_Γ_without_the_LO_shift_by_a_learned_potential_in_cm⁻¹": 284, "lowest_phonon_among_the_waves_that_double_the_cell_(negative_if_imaginary)_by_a_learned_potential_in_cm⁻¹": 57, "most_imaginary_phonon_(negative_or_0_if_there_is_none)_by_a_learned_potential_in_cm⁻¹": 0, "top_of_the_phonon_spectrum_by_a_learned_potential_in_cm⁻¹": 284, "mean_phonon_frequency_by_a_learned_potential_in_cm⁻¹": 181, "ratio_of_the_lowest_phonon_gap's_upper_edge_to_its_lower_(1_if_there_is_no_gap)_by_a_learned_potential": 1, "zero-point_energy_by_a_learned_potential_in_meV_per_atom": 33.6, "vibrational_entropy_at_298_K_by_a_learned_potential_in_J/(K·mol_of_atoms)": 32.9, "harmonic_heat_capacity_at_298_K_by_a_learned_potential_in_J/(K·mol_of_atoms)": 23.2}, "notes_on_the_results": {"notes": ["Harmonic phonons in the learned potential PET-OMAD, which learned PBEsol, from moving each atom in a supercell at least 16 Å across. The potential itself relaxed the crystal, to 22.82 Å³ per atom, and every value here is for that structure, which DFT didn't relax.", "Stability: no mode is imaginary at the wavevectors that were calculated, and the interpolation finds none between them, though it can miss a weak instability to a uniform strain.", "At Γ the optical modes are at 284 (×3) cm⁻¹. No mode elsewhere is higher.", "On the zone's boundary, where a wave doubles the cell, the lowest mode at each point is 57 cm⁻¹ at L and 74 cm⁻¹ at X. The softest moves the atoms mostly across the wavevector.", "The spectrum has no gap wider than 6 cm⁻¹.", "The mean frequency is 181 cm⁻¹. At 298 K the root-mean-square displacement along one axis is 0.094 Å.", "The zero-point energy is 33.6 meV per atom, and the vibrational free energy, with it, is −19 meV per atom at 298 K, −151 at 600 K and −385 at 1000 K. At 298 K the entropy is 32.9 and the heat capacity at constant volume 23.2 J/(K·mol of atoms), which is 93% of 3R. These leave out anharmonicity, thermal expansion and any part of the electrons or spins.", "Along (ζ, 0, 0), ζ = 0: 0 (×3), 284 (×3); ζ = 1/4*: 39 (×2), 66, 276 (×2), 282; ζ = 1/2: 66 (×2), 128, 261 (×2), 272; ζ = 3/4*: 74 (×2), 183, 254 (×2), 255; ζ = 1: 74 (×2), 226 (×2), 255 (×2).", "Along (ζ, ζ, 0), ζ = 0: as above; ζ = 1/4*: 42, 59, 93, 273, 274, 275; ζ = 1/2: 70, 97, 156, 231, 262, 270; ζ = 3/4*: 80, 97, 199, 207, 256, 266; ζ = 1: 74 (×2), 226 (×2), 255 (×2).", "Along (ζ, ζ, ζ), ζ = 0: as above; ζ = 1/8*: 29 (×2), 62, 280 (×2), 280; ζ = 1/4: 49 (×2), 124, 268, 272 (×2); ζ = 3/8*: 56 (×2), 178, 249, 269 (×2); ζ = 1/2: 57 (×2), 212, 228, 269 (×2)."]}, "run_times": {"this_calculation": ["The learned potential PET-OMAD, relaxation, and finite-displacement phonons in a supercell (128 atoms, 12 displacements): 11 s on 4 vCPUs (AMD EPYC).", "phonopy, phonon spectrum and thermal properties from given force constants (2 atoms): 2 s on 4 vCPUs (Intel Xeon).", "phonopy, phonon dispersion from given force constants (2 atoms): 2 s on 4 vCPUs (Intel Xeon).", "Together these used 60 vCPU-seconds."]}}